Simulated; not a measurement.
{"formula": "CoIr4", "space_group": "I4/m", "property": "magnetic moments under pressure", "method": {"name": "r²SCAN, from cells of slightly less and more volume with the shape and atoms relaxed, at 0 K", "program": "dft", "known_error": "In our tests of r²SCAN on three strongly magnetic metals, the net moment's fall with pressure was within 12% of the measured one in two of them, but three times too small in YFe₂, and in 29 crystals whose d ln m/d ln V was 1 or more, another meta-GGA found no magnetic order in half, and typically differed by a factor of two in the rest."}, "notes": ["The values leave out spin–orbit coupling.", "The remaining notes are on the crystal's structure and ground state.", "r²SCAN puts the magnetic metals Cr, Fe and Co too low in energy beside many of their compounds, so one that has been made can seem unstable, most of all where that element is among its competing phases.", "r²SCAN can give a metal moments that are too large, or that the real one lacks, and can choose the wrong order."], "caution": "The crystal's structure or ground state is in some doubt; see the notes after the results.", "values": {"log_moment_slope_with_log_volume": 1.24, "hydrostatic_bulk_modulus_GPa": 331}, "structure": {"cell": {"a": 5.992, "c": 3.801}, "sites": [["Co", "2a", 0, 0, 0], ["Ir", "8h", 0.2015, 0.397, 0]], "relaxed_in": "r²SCAN", "starting_structure": "a calculated one from the Alexandria database"}, "ground_state": {"method": "r²SCAN", "program": "dft", "energy_above_hull_meV_per_atom": 6, "magnetic_order": "antiferromagnetic", "kind_of_order_is_decided_in_this_method": false}, "notes_on_the_results": {"notes": ["With 2% less and more volume (steps of 0.02 in ln V), and the shape and atoms relaxed, in the same magnetic order, the pressure changes by +6.94 and −6.28 GPa, which is a bulk modulus of 331 GPa. Each 1% of volume changes a by 0.33% and c by 0.35%.", "The integral of the spin density's size, which is 0.54 μB per atom, changes by −2.59% when squeezed and by +2.37% when stretched, so d ln m/d ln V is 1.24.", "The remaining notes are on the crystal's structure and ground state.", "The magnetic order is undecided, since the lowest states are too close to rank with confidence."]}, "run_times": {"this_property": ["r²SCAN relaxation in a fixed cell, 7 runs (20 atoms, 441 k-points, spin-polarised): from 67 s (1 step) to 96 s (4 steps) on 16 vCPUs (AMD EPYC), summing to 10 min."]}}